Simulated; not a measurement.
{"formula": "Ca3In", "space_group": "P6_3/mmc", "property": "Bader charges", "method": {"name": "r²SCAN, with Bader's analysis of the density", "program": "our DFT code", "known_error": "In our tests on over 100 crystals, our DFT code's and VASP's mean charges of an element differed by 0.01 e in the median, and by about 0.3 e at most, in perchlorates, where our DFT code's match a calculation with all the electrons."}, "notes": ["A Bader charge is not an oxidation state: in a salt it's usually smaller, and in an alloy it also counts how the atoms share the space.", "Our own script averages the atoms' charges, and gives any maximum of the density on a bond between two like atoms of a non-metal or metalloid to those atoms.", "Electrons between the atoms, as in an electride, count as an atom's unless the density has a maximum there."], "caution": "The crystal's structure or ground state is in some doubt; see the notes after the results.", "values": {"mean_charges_e": {"Ca": 1.17, "In": -3.51}, "mean_basin_volumes_Å3": {"Ca": 20.0, "In": 76.3}}, "structure": {"cell": {"a": 5.583, "c": 10.104}, "sites": [["Ca", "2b", 0, 0, 0.25], ["Ca", "4f", "1/3", "2/3", 0.574], ["In", "2c", "1/3", "2/3", 0.25]], "relaxed_in": "r²SCAN", "starting_structure": "a calculated one from the Alexandria database"}, "ground_state": {"method": "r²SCAN", "program": "our DFT code", "energy_above_hull_meV_per_atom": 29, "magnetic_order": "ferromagnetic", "kind_of_order_is_decided_in_this_method": false}, "notes_on_the_results": {"notes": ["The remaining notes are on the crystal's structure and ground state.", "The magnetic order is undecided, since a rougher run with opposed spins, which are slight within the atomic spheres, ended near or below parallel spins and wasn't followed up. DFT often gives a metal weak moments that the real one lacks, so this one's may not be real."]}, "run_times": {"this_property": ["Our DFT code, r²SCAN single point with Bader charges, 2 runs (8 atoms, 405 k-points, spin-polarised): 48 to 71 s each on 4 vCPUs (AMD EPYC)."]}}